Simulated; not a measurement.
{"material": "amorphous SiO₂/largely crystalline HfO₂ with an oxide layer of 75% Dy and 25% Zr", "family": "dipole layers between amorphous silica and largely crystalline hafnia", "design": {"dopant": "Dy", "codopant": "Zr", "share": 25}, "added_cations_1e14_per_cm2": {"Dy": 5.44, "Zr": 1.81}, "method": "Learned potentials made this structure. NEP89 quenched the two films, and PET-MAD relaxed them, and then, with every mass set to 25 u, melted the middle of the stack at 5000 K, held it at 3200 K for 4.5 ps, cooled it to 1400 K in 9 ps and then to 100 K, and relaxed it. r²SCAN in our DFT code at 500 eV (PAW, Γ point, dipole correction) then relaxed it for up to 12 steps, towards 0.12 eV/Å. Atoms tagged 0 stayed where the potentials put them, and those tagged 2 moved as one body. The undoped stacks' and crystalline oxides' values were calculated beforehand in our DFT code, with the same PAW files. A threshold shift is the vacuum step of a blank, which is the same stack with a layer of HfO₂, less this stack's. The learned potential is poor for open 4f shells, so it melted Y in place of Dy, and only the DFT relaxation tells the two apart. There Dy is trivalent, with its 4f electrons held in the core, so their levels are left out of the gap.", "check_against_measurements": "This method missed its check: for six elements, differences between mean shifts were 0.32 V off, where 0.25 was allowed and predicting no change gives 0.44. That supports a large change's direction, and not its size. The other quantities are unchecked. Measured with Dy alone, in other stacks: about −0.25 V from a 1 nm cap, of which an unknown share reached the interface (Van Elshocht et al., Journal of Vacuum Science and Technology B 27, 209, 2009). No measured shift was compared for Zr.", "limits": "There is no silicon channel, gate metal or fixed charge, and the layer was put at the interface by hand. The potentials have no explicit long-range electrostatics. PET-MAD's energies favour large dipoles more than r²SCAN's do, so it probably exaggerates differences between layers. The slab's free faces can set its gap. The melt's height is fixed by an assumed volume for each oxide, which the added thickness mostly repeats.", "note": "This is one small glass. Its step scatters from glass to glass by 0.6 to 1.2 V, depending on the layer, so only the mean of many is a prediction. A state's shares are as our DFT code divides it among the atoms, and another division would give other shares.", "caution": "Some of these results are doubtful; see the notes after them.", "zero_of_the_shifts": "The blank only adds HfO₂ to HfO₂, which should shift nothing, yet its vacuum step lies 0.26 ± 0.05 V from that of the stack with no layer, for an unknown cause. So the zero of these shifts is unsure by about that much, and those from the blank were mostly more negative than the measured ones.", "threshold_shift_of_all_cells_V": {"mean": -0.361, "standard_error": 0.074, "cells": 127, "mean_from_the_stack_with_no_layer": -0.1}, "r2SCAN": {"vacuum_step_hafnia_less_silica_eV": -0.168, "slab_gap_eV": 3.984, "highest_filled_state_shares": {"O": 0.96, "Si": 0.0, "Hf": 0.04, "Dy": 0.0, "Zr": 0.0}, "lowest_empty_state_shares": {"O": 0.55, "Si": 0.05, "Hf": 0.14, "Dy": 0.14, "Zr": 0.13}, "threshold_shift_V": -1.382, "largest_force_left_eV_per_angstrom": 0.109, "dopants": {"Dy": {"effective_coordination_number": 5.14, "oxygen_bond_angstrom": 2.274, "share_of_its_oxygens_on_Si": 0.62, "share_of_its_oxygens_on_Hf": 0.38}, "Zr": {"effective_coordination_number": 5.19, "oxygen_bond_angstrom": 2.06, "share_of_its_oxygens_on_Si": 0.09, "share_of_its_oxygens_on_Hf": 0.82}}, "Si_O_Si_bridges": 41, "oxygens_on_one_Si": 14, "O_O_bonds": 0}, "structure_from_the_learned_potentials": {"cell_angstrom": [10.5, 10.5, 29.0], "elements": "O O Si O O O O O O O Si O O O Si Si O O Si Si O O Si Si O O Si O Si Si O Si Si Si Si Si O Si Si O Si O Si O O O O O Si O O O O O O Si O O O O O O O Si O O Si O O O O O Hf O O Hf O O O O O Hf Hf Hf O Hf O O O O Hf O O O Hf O O Hf Hf O O O O O O O Hf O O O Hf Hf Hf O O O O O O O O Hf O O O Hf Hf Hf O Hf O Hf O O Hf O O O O Hf Hf Hf O O O O Dy O Dy O O Dy Zr Dy O Dy O O O O Zr O O O Dy", "tags": "010111010010110100001001011111000111000000000101000011110111110111111000211212212211112222212211112211211212211121122121221121121222211211221221111111111111111111111", "positions_angstrom": [[8.918, 8.432, 8.346], [3.302, 0.108, 12.199], [9.775, 1.052, 7.112], [7.902, 10.102, 10.186], [9.892, 8.352, 10.698], [5.588, 0.794, 11.01], [4.837, 8.443, 7.944], [9.496, 4.994, 14.112], [6.283, 1.078, 8.56], [0.777, 1.049, 6.525], [6.525, 7.931, 11.803], [5.702, 6.305, 5.515], [0.307, 0.598, 11.326], [4.939, 6.421, 9.909], [7.134, 6.383, 6.388], [2.312, 9.503, 12.966], [3.78, 4.45, 5.26], [2.109, 9.531, 5.4], [1.842, 8.138, 6.241], [5.511, 2.351, 7.914], [7.535, 8.537, 12.873], [2.535, 3.349, 7.214], [4.111, 5.93, 5.911], [8.804, 3.406, 10.392], [6.579, 3.515, 7.691], [1.736, 8.48, 11.864], [0.41, 1.473, 9.99], [3.384, 5.814, 11.87], [0.355, 7.599, 11.785], [8.54, 8.602, 9.876], [4.159, 5.885, 7.535], [8.142, 3.76, 7.413], [2.794, 3.078, 8.783], [3.928, 3.096, 15.274], [2.043, 4.992, 11.229], [8.915, 3.662, 13.378], [8.94, 2.442, 6.813], [2.239, 0.499, 6.098], [9.228, 8.556, 6.755], [8.087, 7.658, 5.986], [5.133, 6.892, 8.378], [8.111, 5.044, 6.388], [3.501, 2.99, 5.95], [4.367, 2.756, 8.983], [4.866, 2.257, 6.44], [10.324, 2.935, 10.396], [2.849, 6.98, 5.592], [5.4, 4.082, 11.443], [3.508, 9.333, 8.273], [3.264, 0.193, 7.379], [6.653, 6.576, 7.93], [2.259, 8.384, 7.81], [7.346, 7.649, 10.416], [0.848, 6.129, 11.241], [1.774, 3.877, 12.325], [4.407, 10.134, 11.12], [0.204, 7.961, 6.298], [2.425, 4.388, 9.747], [7.683, 2.175, 10.573], [5.887, 6.517, 12.346], [5.21, 8.834, 11.544], [3.269, 8.676, 13.968], [8.663, 4.085, 8.924], [6.928, 0.861, 10.012], [3.598, 9.846, 9.775], [4.176, 2.182, 13.904], [4.95, 5.589, 11.324], [1.894, 1.836, 9.369], [1.286, 10.411, 13.839], [9.102, 10.183, 6.503], [2.8, 1.732, 5.167], [9.939, 0.973, 8.732], [10.396, 8.092, 23.406], [3.169, 0.704, 17.8], [8.648, 4.966, 20.049], [6.896, 2.844, 23.409], [1.651, 5.416, 20.266], [1.649, 4.137, 23.78], [3.396, 1.368, 22.019], [6.062, 7.795, 18.682], [10.394, 9.343, 21.823], [3.396, 2.842, 23.406], [5.179, 1.233, 18.195], [10.379, 9.27, 19.76], [7.048, 10.446, 17.912], [9.976, 8.696, 16.855], [8.646, 1.698, 23.833], [3.396, 6.619, 22.021], [6.897, 6.618, 22.02], [8.644, 9.387, 23.781], [8.646, 5.506, 22.308], [8.67, 0.086, 20.122], [10.397, 6.621, 22.017], [1.645, 1.696, 23.831], [1.48, 1.34, 18.634], [7.867, 1.622, 16.257], [5.404, 0.115, 19.899], [0.074, 4.301, 19.629], [3.396, 8.093, 23.408], [5.145, 1.696, 23.832], [0.948, 7.928, 18.794], [10.123, 2.484, 18.808], [10.395, 1.37, 22.02], [5.202, 5.328, 20.273], [5.144, 0.128, 16.221], [5.146, 6.946, 23.833], [6.996, 3.841, 16.153], [6.895, 9.342, 21.824], [10.395, 4.093, 21.826], [8.884, 3.922, 16.758], [6.951, 9.29, 19.57], [8.593, 1.354, 18.102], [6.897, 8.091, 23.408], [9.526, 6.844, 16.186], [7.102, 2.445, 18.784], [5.142, 4.137, 23.781], [8.642, 4.138, 23.783], [6.778, 5.713, 15.458], [6.896, 1.369, 22.021], [1.925, 3.05, 19.452], [8.648, 6.946, 23.833], [5.146, 0.256, 22.308], [8.848, 8.498, 18.629], [1.397, 0.14, 20.143], [3.396, 4.093, 21.823], [3.451, 4.421, 19.688], [6.75, 4.231, 19.632], [1.644, 0.257, 22.305], [4.709, 2.928, 19.21], [5.146, 5.507, 22.308], [5.145, 9.387, 23.781], [8.644, 0.258, 22.308], [6.895, 4.092, 21.825], [2.339, 2.746, 15.538], [5.78, 6.866, 16.985], [1.644, 9.387, 23.779], [1.407, 8.554, 16.416], [9.066, 9.562, 15.284], [3.396, 9.341, 21.823], [10.396, 2.842, 23.409], [2.049, 6.753, 17.488], [1.645, 5.507, 22.308], [1.644, 6.946, 23.833], [4.241, 4.631, 14.863], [9.878, 2.353, 13.53], [10.394, 0.051, 17.904], [3.293, 6.404, 14.3], [7.262, 0.606, 13.657], [1.7, 2.123, 13.45], [5.13, 2.775, 16.397], [6.454, 5.024, 17.818], [9.379, 10.335, 13.134], [10.332, 5.045, 16.011], [3.243, 9.66, 15.975], [7.424, 3.432, 14.056], [8.188, 7.096, 14.424], [3.916, 7.498, 16.331], [8.581, 4.15, 11.815], [10.109, 7.778, 13.19], [3.552, 5.701, 18.164], [7.002, 10.369, 15.533], [0.611, 5.253, 17.904], [6.771, 8.268, 15.86], [1.682, 5.915, 15.616], [5.977, 2.413, 12.741]]}, "structure_after_r2SCAN": {"cell_angstrom": [10.5, 10.5, 29.0], "elements": "O O Si O O O O O O O Si O O O Si Si O O Si Si O O Si Si O O Si O Si Si O Si Si Si Si Si O Si Si O Si O Si O O O O O Si O O O O O O Si O O O O O O O Si O O Si O O O O O Hf O O Hf O O O O O Hf Hf Hf O Hf O O O O Hf O O O Hf O O Hf Hf O O O O O O O Hf O O O Hf Hf Hf O O O O O O O O Hf O O O Hf Hf Hf O Hf O Hf O O Hf O O O O Hf Hf Hf O O O O Dy O Dy O O Dy Zr Dy O Dy O O O O Zr O O O Dy", "tags": "010111010010110100001001011111000111000000000101000011110111110111111000211212212211112222212211112211211212211121122121221121121222211211221221111111111111111111111", "positions_angstrom": [[8.918, 8.432, 8.346], [3.334, 0.223, 12.112], [9.775, 1.052, 7.112], [7.915, 10.097, 10.164], [9.964, 8.352, 10.635], [5.648, 0.874, 11.013], [4.837, 8.443, 7.944], [9.792, 5.092, 13.965], [6.283, 1.078, 8.56], [0.777, 1.049, 6.525], [6.558, 7.976, 11.825], [5.702, 6.305, 5.515], [0.348, 0.55, 11.237], [4.962, 6.454, 9.906], [7.134, 6.383, 6.388], [2.412, 9.56, 12.882], [3.78, 4.45, 5.26], [2.109, 9.531, 5.4], [1.842, 8.138, 6.241], [5.511, 2.351, 7.914], [7.566, 8.552, 12.9], [2.535, 3.349, 7.214], [4.111, 5.93, 5.911], [8.868, 3.407, 10.375], [6.579, 3.515, 7.691], [1.845, 8.528, 11.776], [0.447, 1.471, 9.951], [3.442, 5.796, 11.834], [0.465, 7.638, 11.723], [8.571, 8.599, 9.885], [4.159, 5.885, 7.535], [8.142, 3.76, 7.413], [2.794, 3.078, 8.783], [4.213, 3.118, 15.192], [2.098, 4.99, 11.21], [9.161, 3.73, 13.332], [8.94, 2.442, 6.813], [2.239, 0.499, 6.098], [9.228, 8.556, 6.755], [8.087, 7.658, 5.986], [5.133, 6.892, 8.378], [8.111, 5.044, 6.388], [3.501, 2.99, 5.95], [4.367, 2.756, 8.983], [4.866, 2.257, 6.44], [10.387, 2.939, 10.347], [2.849, 6.98, 5.592], [5.544, 4.129, 11.395], [3.508, 9.333, 8.273], [3.264, 0.193, 7.379], [6.653, 6.576, 7.93], [2.259, 8.384, 7.81], [7.399, 7.634, 10.456], [0.925, 6.148, 11.215], [1.866, 3.821, 12.248], [4.474, 10.22, 11.088], [0.204, 7.961, 6.298], [2.437, 4.403, 9.708], [7.758, 2.177, 10.556], [5.822, 6.597, 12.367], [5.281, 8.915, 11.502], [3.467, 8.799, 13.823], [8.663, 4.085, 8.924], [6.969, 0.88, 10.006], [3.66, 9.888, 9.751], [4.38, 2.051, 13.917], [5.002, 5.601, 11.297], [1.923, 1.815, 9.33], [1.389, 10.468, 13.749], [9.102, 10.183, 6.503], [2.8, 1.732, 5.167], [9.939, 0.973, 8.732], [10.963, 8.334, 23.173], [3.668, 0.854, 17.642], [9.191, 5.143, 19.838], [7.463, 3.086, 23.175], [2.226, 5.636, 20.007], [2.216, 4.379, 23.547], [3.963, 1.611, 21.785], [6.486, 8.024, 18.592], [10.961, 9.585, 21.589], [3.963, 3.085, 23.173], [5.647, 1.391, 18.042], [10.914, 9.542, 19.537], [7.526, 10.656, 17.743], [10.413, 8.82, 16.675], [9.213, 1.94, 23.599], [3.963, 6.862, 21.787], [7.464, 6.861, 21.787], [9.212, 9.629, 23.547], [9.213, 5.749, 22.074], [9.214, 0.35, 19.883], [10.964, 6.863, 21.783], [2.212, 1.938, 23.597], [1.959, 1.586, 18.33], [8.36, 1.71, 16.005], [5.944, 0.338, 19.749], [0.61, 4.499, 19.41], [3.963, 8.335, 23.174], [5.713, 1.939, 23.599], [1.423, 8.136, 18.595], [10.6, 2.693, 18.612], [10.962, 1.612, 21.786], [5.759, 5.54, 20.044], [5.577, 0.266, 16.099], [5.714, 7.189, 23.599], [7.423, 3.922, 16.153], [7.462, 9.584, 21.59], [10.962, 4.336, 21.593], [9.388, 4.026, 16.527], [7.479, 9.48, 19.394], [9.114, 1.538, 17.838], [7.464, 8.334, 23.174], [9.924, 6.977, 16.031], [7.572, 2.753, 18.266], [5.709, 4.38, 23.548], [9.21, 4.381, 23.549], [6.974, 5.776, 15.367], [7.463, 1.612, 21.787], [2.468, 3.29, 19.122], [9.215, 7.188, 23.599], [5.713, 0.498, 22.074], [9.332, 8.717, 18.468], [1.904, 0.428, 19.881], [3.963, 4.335, 21.589], [4.009, 4.626, 19.472], [7.281, 4.367, 19.47], [2.212, 0.499, 22.072], [5.29, 3.107, 19.116], [5.713, 5.749, 22.075], [5.712, 9.629, 23.547], [9.212, 0.5, 22.074], [7.463, 4.334, 21.591], [2.627, 2.795, 15.584], [6.124, 6.98, 16.971], [2.211, 9.629, 23.545], [1.833, 8.678, 16.228], [9.4, 9.647, 15.159], [3.963, 9.583, 21.59], [10.963, 3.085, 23.175], [2.519, 6.931, 17.311], [2.212, 5.749, 22.075], [2.212, 7.189, 23.599], [4.47, 4.563, 14.535], [10.124, 2.423, 13.455], [10.886, 0.257, 17.622], [3.84, 6.543, 14.184], [7.522, 0.706, 13.512], [1.919, 2.155, 13.49], [5.465, 2.938, 16.287], [7.042, 5.268, 17.732], [9.6, 10.402, 13.006], [10.79, 5.216, 15.792], [3.674, 9.813, 15.811], [7.689, 3.521, 14.044], [8.415, 7.166, 14.398], [4.325, 7.709, 16.148], [8.687, 4.17, 11.782], [10.226, 7.889, 13.114], [4.162, 5.907, 17.885], [7.403, 10.458, 15.421], [1.077, 5.459, 17.686], [7.137, 8.363, 15.824], [2.149, 6.081, 15.428], [6.198, 2.509, 12.768]]}, "notes_on_the_results": {"known_limit": "Where our DFT code holds a lanthanide's 4f shell in the core, it uses pslibrary's PAW files with an added f projector. That projector was set by agreement with VASP, so a repeat in VASP isn't wholly independent. "}, "run_times": ["melt and quench of 2 cells with the learned potential PET-MAD, 64 runs (165 atoms): 3,005 to 5,240 s each on 4 vCPUs (AMD EPYC).", "r²SCAN relaxation in our DFT code, 128 runs (165 atoms): 149 to 958 s each on 16 vCPUs (AMD EPYC, Intel Xeon).", "HSE06 single point in our DFT code, 4 runs (165 atoms): 611 to 1,019 s each on 16 vCPUs (AMD EPYC, Intel Xeon)."]}